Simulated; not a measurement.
{"material": "amorphous Al₂Hf₂O₇ on InGaAs₂", "family": "amorphous insulators on silicon, germanium and other cubic channels", "design": {"channel": "InGaAs2", "host": "Al", "guest": "Hf", "share": 0.5, "nitrogen": 0}, "what": "one cell of amorphous Al₂Hf₂O₇", "formula": "Al20Hf20O70", "method": "Quenched from the melt with the learned potential PET-MAD, which also gave the vibrations, and relaxed with its cell in r²SCAN (our DFT code). The gap with vibrations is from one snapshot, so its difference from the gap at rest is noisy. A gap is at Γ. It passes over one filled level for every 20 anions, and up to as many empty ones that are spread over fewer than ten atoms. The optical permittivity is from r²SCAN in VASP.", "check_against_measurements": {"summary": "This method failed its check, against internal photoemission from one group on 12 channels and photoemission from seven groups on silicon. Between channels, a change in the insulator's conduction edge over the channel's valence edge was 0.68 eV off (root mean square), where 0.5 was allowed and predicting no change gives 0.70. A change of insulator was 0.69 eV off for electrons, against 0.64, and 0.87 for holes, against 0.92. Without silica, both were about twice as far off as predicting no change. Against internal photoemission, the conduction edges of insulators other than silica lay 0.5 eV too low on silicon, on average, and 0.5 eV too high on germanium. Barriers for holes were 0.7 eV too high on average, and Al₂O₃'s and HfO₂'s on silicon 0.9 to 2.3 eV too high. Nine of the alloy channels weren't compared, SiGe among them. The channel's gap, which the barrier for electrons subtracts, is unchecked, as are the density, the permittivity and the bonds.", "properties": {}}, "caveats": ["By our own rule, a cell is partly crystallised if its cations' strongest Bragg peak is over half a perfect crystal's. Glassy ones have 0.15 to 0.4 of it, and some lie between.", "The hybrid's gaps of these glasses can miss those of real films by about 2 eV either way. Silica's is 9.9 eV against a measured 8.9 (Afanas'ev and Stesmans, 2000)."], "quench_ps": 13.8, "partly_crystallised": false, "density_g_cm3": 6.605, "optical_permittivity_zz": 3.562, "gap_ev": {"r2scan": 4.712, "hse06": 5.762, "dielectric_dependent_pbe0": 6.805, "dielectric_dependent_pbe0_with_vibrations": 6.727}, "cations": {"Al": {"anions_around": 4.6, "median_bond_angstrom": 1.808}, "Hf": {"anions_around": 6.6, "median_bond_angstrom": 2.128}}, "largest_force_left_ev_angstrom": 0.027, "structure_from_learned_potential": {"lattice_angstrom": [[10.969, 0.0, 0.0], [0.0, 10.969, 0.0], [0.0, 0.0, 10.969]], "sites_fractional": [["O", 0.7333, 0.0689, 0.5958], ["O", 0.1967, 0.3906, 0.5133], ["O", 0.6521, 0.5876, 0.9944], ["O", 0.3392, 0.4156, 0.8279], ["O", 0.7647, 0.4829, 0.4072], ["Al", 0.8196, 0.0378, 0.1985], ["O", 0.9248, 0.3694, 0.2627], ["O", 0.1515, 0.3417, 0.2653], ["O", 0.6757, 0.3422, 0.1348], ["Hf", 0.7596, 0.6913, 0.4604], ["O", 0.778, 0.2688, 0.4911], ["Al", 0.0032, 0.8765, 0.5022], ["O", 0.9471, 0.9695, 0.6215], ["O", 0.0989, 0.3746, 0.765], ["Al", 0.164, 0.6685, 0.1069], ["O", 0.5368, 0.0443, 0.3837], ["Al", 0.573, 0.4523, 0.0598], ["Hf", 0.0218, 0.2868, 0.1284], ["Al", 0.4526, 0.0719, 0.9956], ["Hf", 0.3657, 0.3648, 0.4787], ["Al", 0.0525, 0.5765, 0.55], ["O", 0.4783, 0.087, 0.1586], ["O", 0.2531, 0.5694, 0.0053], ["Al", 0.0926, 0.2955, 0.6023], ["O", 0.6015, 0.36, 0.9145], ["O", 0.0302, 0.2406, 0.4404], ["O", 0.8345, 0.9655, 0.8917], ["O", 0.9274, 0.3914, 0.9888], ["O", 0.8566, 0.4587, 0.7594], ["O", 0.9713, 0.2012, 0.6629], ["O", 0.0308, 0.0089, 0.414], ["Al", 0.6453, 0.6961, 0.8633], ["O", 0.1642, 0.0802, 0.7969], ["O", 0.3743, 0.4604, 0.3225], ["O", 0.5406, 0.5664, 0.1803], ["O", 0.3862, 0.1787, 0.8895], ["Hf", 0.8917, 0.1153, 0.5039], ["Hf", 0.98, 0.0526, 0.7855], ["Hf", 0.266, 0.4503, 0.165], ["O", 0.5039, 0.8007, 0.2331], ["Hf", 0.9407, 0.8252, 0.9468], ["O", 0.1289, 0.7817, 0.5043], ["O", 0.4316, 0.2592, 0.629], ["O", 0.4497, 0.4924, 0.5895], ["O", 0.6925, 0.9421, 0.1859], ["Hf", 0.7285, 0.2319, 0.9776], ["O", 0.3372, 0.2137, 0.3616], ["Al", 0.9505, 0.3458, 0.8255], ["Hf", 0.2809, 0.7536, 0.6216], ["O", 0.9792, 0.4277, 0.5455], ["O", 0.6821, 0.8347, 0.5221], ["O", 0.623, 0.8523, 0.7717], ["O", 0.8672, 0.2088, 0.8593], ["Hf", 0.7499, 0.3253, 0.3115], ["Al", 0.3257, 0.312, 0.9515], ["O", 0.6139, 0.0821, 0.9453], ["Hf", 0.6011, 0.1724, 0.549], ["Hf", 0.5126, 0.4099, 0.7539], ["Al", 0.5441, 0.6248, 0.6025], ["O", 0.2816, 0.9239, 0.6876], ["O", 0.0743, 0.5308, 0.1312], ["O", 0.0683, 0.1268, 0.1989], ["Hf", 0.109, 0.9492, 0.1533], ["Hf", 0.3242, 0.1066, 0.6957], ["O", 0.0183, 0.601, 0.8774], ["Hf", 0.211, 0.8991, 0.869], ["O", 0.0365, 0.8542, 0.7985], ["O", 0.8479, 0.1682, 0.102], ["O", 0.5669, 0.2789, 0.3794], ["Hf", 0.79, 0.4264, 0.5846], ["Al", 0.8961, 0.6163, 0.7589], ["O", 0.6364, 0.8161, 0.9851], ["O", 0.3551, 0.9511, 0.9662], ["Al", 0.1731, 0.6963, 0.362], ["O", 0.1343, 0.7995, 0.0218], ["O", 0.8071, 0.1271, 0.3301], ["O", 0.0586, 0.9973, 0.9768], ["Al", 0.6764, 0.9406, 0.8917], ["Al", 0.5741, 0.891, 0.625], ["Hf", 0.1997, 0.5445, 0.8279], ["Al", 0.0461, 0.3992, 0.3825], ["Al", 0.9581, 0.5477, 0.0238], ["Al", 0.475, 0.168, 0.3012], ["O", 0.2376, 0.9859, 0.2733], ["O", 0.7678, 0.6954, 0.267], ["O", 0.4152, 0.3793, 0.0725], ["O", 0.925, 0.6565, 0.6057], ["Al", 0.9155, 0.7641, 0.2403], ["O", 0.9003, 0.6895, 0.0799], ["O", 0.1873, 0.3177, 0.0339], ["Hf", 0.6459, 0.7159, 0.1362], ["O", 0.0783, 0.5661, 0.391], ["O", 0.1758, 0.5938, 0.6492], ["O", 0.3154, 0.6904, 0.4431], ["O", 0.573, 0.6395, 0.4374], ["Al", 0.5499, 0.9552, 0.2508], ["O", 0.5494, 0.5922, 0.7752], ["O", 0.907, 0.7959, 0.4028], ["O", 0.2681, 0.6393, 0.2254], ["O", 0.0848, 0.7678, 0.2404], ["Hf", 0.442, 0.6399, 0.3198], ["O", 0.7044, 0.5884, 0.6139], ["O", 0.9224, 0.9134, 0.1635], ["Hf", 0.1683, 0.1307, 0.3669], ["O", 0.4944, 0.0348, 0.6349], ["O", 0.8103, 0.7147, 0.8458], ["O", 0.4641, 0.7661, 0.6162], ["O", 0.2104, 0.1616, 0.5676], ["O", 0.2649, 0.7226, 0.8098], ["O", 0.6495, 0.325, 0.6636]]}, "structure_after_r2scan": {"lattice_angstrom": [[11.028, -0.265, -0.109], [-0.265, 10.789, -0.17], [-0.109, -0.17, 11.059]], "sites_fractional": [["O", 0.7181, 0.0608, 0.5912], ["O", 0.1981, 0.3841, 0.5017], ["O", 0.6493, 0.592, 0.9991], ["O", 0.3399, 0.416, 0.8299], ["O", 0.7689, 0.4838, 0.4025], ["Al", 0.8204, 0.0339, 0.1944], ["O", 0.9274, 0.3631, 0.2699], ["O", 0.151, 0.3403, 0.2645], ["O", 0.6736, 0.3508, 0.1389], ["Hf", 0.7515, 0.6871, 0.4508], ["O", 0.7764, 0.2655, 0.4916], ["Al", 0.0025, 0.87, 0.5077], ["O", 0.9395, 0.964, 0.623], ["O", 0.1042, 0.3724, 0.7597], ["Al", 0.1615, 0.6644, 0.1068], ["O", 0.5342, 0.054, 0.3805], ["Al", 0.5689, 0.4552, 0.0623], ["Hf", 0.0174, 0.2859, 0.1291], ["Al", 0.464, 0.0813, 0.9905], ["Hf", 0.3685, 0.3726, 0.4754], ["Al", 0.056, 0.5898, 0.5497], ["O", 0.4835, 0.0958, 0.1563], ["O", 0.253, 0.5686, 0.0076], ["Al", 0.0959, 0.2951, 0.5977], ["O", 0.6017, 0.3628, 0.915], ["O", 0.024, 0.2355, 0.4431], ["O", 0.8433, 0.9613, 0.9039], ["O", 0.8978, 0.3855, 0.004], ["O", 0.8607, 0.4471, 0.7575], ["O", 0.9672, 0.2038, 0.6638], ["O", 0.0267, 0.0022, 0.4197], ["Al", 0.6538, 0.6948, 0.8661], ["O", 0.1649, 0.0798, 0.7984], ["O", 0.371, 0.465, 0.3218], ["O", 0.5237, 0.576, 0.1734], ["O", 0.3914, 0.1813, 0.8822], ["Hf", 0.8835, 0.107, 0.5027], ["Hf", 0.9825, 0.043, 0.7906], ["Hf", 0.2663, 0.4485, 0.1623], ["O", 0.4947, 0.8098, 0.2327], ["Hf", 0.9437, 0.8206, 0.9542], ["O", 0.1231, 0.7712, 0.515], ["O", 0.4296, 0.2618, 0.6232], ["O", 0.4422, 0.4993, 0.5978], ["O", 0.6865, 0.9397, 0.1809], ["Hf", 0.7431, 0.2566, 0.9804], ["O", 0.3362, 0.2132, 0.3637], ["Al", 0.9524, 0.3219, 0.7882], ["Hf", 0.2919, 0.7529, 0.625], ["O", 0.9843, 0.4292, 0.5455], ["O", 0.6826, 0.8348, 0.51], ["O", 0.6456, 0.8619, 0.7641], ["O", 0.879, 0.1986, 0.8641], ["Hf", 0.7527, 0.3205, 0.3098], ["Al", 0.3196, 0.3083, 0.9476], ["O", 0.6226, 0.0909, 0.9445], ["Hf", 0.5945, 0.1768, 0.5453], ["Hf", 0.5122, 0.4089, 0.7551], ["Al", 0.5472, 0.63, 0.6057], ["O", 0.2794, 0.9235, 0.691], ["O", 0.0729, 0.5175, 0.1253], ["O", 0.0581, 0.1247, 0.2054], ["Hf", 0.1077, 0.95, 0.1578], ["Hf", 0.3242, 0.1081, 0.695], ["O", 0.0223, 0.5917, 0.8827], ["Hf", 0.2139, 0.8992, 0.8734], ["O", 0.0343, 0.8487, 0.8036], ["O", 0.8412, 0.1695, 0.1068], ["O", 0.5653, 0.2899, 0.3808], ["Hf", 0.7933, 0.4333, 0.5798], ["Al", 0.9054, 0.6094, 0.7651], ["O", 0.6358, 0.8197, 0.9773], ["O", 0.3615, 0.9563, 0.9657], ["Al", 0.1719, 0.6997, 0.3618], ["O", 0.1369, 0.7977, 0.0251], ["O", 0.8058, 0.1174, 0.3308], ["O", 0.0677, 0.9975, 0.9821], ["Al", 0.684, 0.9487, 0.8934], ["Al", 0.5968, 0.9088, 0.6218], ["Hf", 0.2031, 0.5435, 0.8289], ["Al", 0.0517, 0.3972, 0.3866], ["Al", 0.953, 0.5388, 0.0232], ["Al", 0.4706, 0.1758, 0.2994], ["O", 0.2348, 0.9909, 0.2793], ["O", 0.7578, 0.6985, 0.2578], ["O", 0.4122, 0.3747, 0.0713], ["O", 0.9258, 0.6484, 0.6144], ["Al", 0.9136, 0.7567, 0.2389], ["O", 0.907, 0.6816, 0.0829], ["O", 0.1828, 0.309, 0.0303], ["Hf", 0.6338, 0.7294, 0.1332], ["O", 0.0816, 0.5647, 0.3923], ["O", 0.1827, 0.5894, 0.6489], ["O", 0.3158, 0.7113, 0.4399], ["O", 0.5648, 0.631, 0.4372], ["Al", 0.5485, 0.9656, 0.2468], ["O", 0.5569, 0.5939, 0.7745], ["O", 0.9106, 0.7797, 0.4025], ["O", 0.2623, 0.6393, 0.2277], ["O", 0.0832, 0.7665, 0.2417], ["Hf", 0.4374, 0.6506, 0.3191], ["O", 0.7035, 0.5903, 0.6077], ["O", 0.9191, 0.9076, 0.1629], ["Hf", 0.1635, 0.1339, 0.3726], ["O", 0.4918, 0.0382, 0.6336], ["O", 0.8163, 0.7031, 0.8515], ["O", 0.4733, 0.7724, 0.6207], ["O", 0.2041, 0.159, 0.5709], ["O", 0.2696, 0.725, 0.8138], ["O", 0.6477, 0.3339, 0.6584]]}, "run_times": ["r²SCAN and HSE06 on the channel's crystal in our DFT code (8 atoms): 279 s on 16 vCPUs (AMD EPYC).", "melt, quench and vibrations of the glass with PET-MAD, 6 runs (110 atoms): 1,183 to 3,055 s each on 4 vCPUs (AMD EPYC, Intel Xeon).", "r²SCAN relaxation of the glass in our DFT code, 6 runs (110 atoms): 103 to 421 s each on 16 vCPUs (AMD EPYC, Intel Xeon).", "levels of the glass in our DFT code, once with HSE06 and twice with dielectric-dependent PBE0, 6 runs (110 atoms): 289 to 497 s each on 16 vCPUs (AMD EPYC).", "melt and quench of the insulator on the channel with PET-MAD, 10 runs (254 atoms): 557 to 2,826 s each on 16 vCPUs (AMD EPYC, Intel Xeon).", "r²SCAN relaxation of the stack in our DFT code, 10 runs (254 atoms): 331 to 510 s each on 16 vCPUs (AMD EPYC, Intel Xeon)."]}